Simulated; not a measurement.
{"fragment": "Ta((CH3)3CN)(N(CH3)2)", "formula": "TaC6H15N2", "covered_by": "Al*, 24 in the cell, or 17.2 a nm²", "face": "Al₃Ta(110)", "about": "Part of a network of reactions for the thermal atomic layer deposition of Al3Ta on itself. The slab was cut from the crystal at rev-vdW-DF2's lattice (a = 3.846, c = 8.550 Å), and is 8.1 Å thick, with its lowest 57% of atoms held and Al outermost. In rev-vdW-DF2 it had the lowest surface energy of 23 endings of 9 low-index faces that aren't polar, each in its smallest cell, at chemical potentials midway between those of the film's equilibria with its two neighbouring solids. In rev-vdW-DF2's tests of this slab with Cl, CO and an adatom, a finer k-mesh than the energies' moved an energy of adsorption by up to 0.01 eV (0.7%), a wider cell (where the site was the same) by 0.01 eV (0.6%), and more held layers by 0.04 eV (2.3%), where the percentages are of those energies' mean size.", "method": "Plane-wave PAW DFT in our DFT code. rev-vdW-DF2 made the structures and vibrations, from starts that learned potentials proposed, and r²SCAN+rVV10, optB88-vdW and RPBE are single points on those structures. optB88-vdW is close kin to rev-vdW-DF2, so their agreement shows little. RPBE has no dispersion, so it binds large fragments too weakly, to the slab and to each other. A star marks what is adsorbed. Energies are electronic, with no zero-point energy unless they say so. PET-MAD ran with D3 dispersion. The slab is Al66Ta18, with its lowest 48 atoms held, in a cell of 1.40 nm² by 30 Å, with a dipole correction. Its k-mesh is 2×2 shifted for structures and 3×3 for energies, which are extrapolated from a Gaussian smearing of 0.2 eV. Each energy had a search for lower electronic states. rev-vdW-DF2's also tested for a magnet, and the other methods have spin only where it found one. In a bond or a structure the slab's atoms are marked (s) and the layer's (l), and z is from the slab's highest atom under the layer alone. Atoms count as bonded within 1.22 times the sum of their covalent radii plus 0.1 Å, and hollows of different stacking aren't told apart. Wavenumbers are with the slab held still, so by the reduced mass the stretch of a bond to one of its atoms is too low, by up to about half where that atom is much the lighter. The layer is held still too, so the stretch of a heavy atom's bond to one of its light atoms can be several times too low. The layer serves as the surface. Its atoms stay near their places in the lowest arrangement found in which all touch the slab, and none of the slab's moves by over about 1.8 Å. Each energy is taken against that layer alone. Whatever the equation names is added to the whole layer. Whether such a layer would form, or last at a process's temperature, isn't tested here.", "the_layer_alone_in_rev-vdW-DF2": {"copies_by_their_bonds": {"Al to 1 Al": 12, "Al to 5 Al": 6, "Al to 4 Al and 1 Ta": 6}, "contacts_of_bonding_length_between_copies": {"Al–Al": 72}}, "known_errors": ["Against 9 binding energies of H, O and small molecules on Ru, Rh and Ir, derived from measurements, the mean absolute error was 0.33 eV (29% of the mean size) in rev-vdW-DF2, 0.49 (43%) in r²SCAN+rVV10, 0.33 (29%) in optB88-vdW and 0.29 (25%) in RPBE. In rev-vdW-DF2, all of them were too strong. RPBE's error is mostly that of NH₃ and two alkanes, which it binds too weakly or not at all. In rev-vdW-DF2, 7 differences between them of over 0.2 eV (0.61 on average) were 25% off, and 100% had the right sign. So rev-vdW-DF2 missed our pass mark (0.2 eV and 25%, with differences under 50% off and 85% right in sign). Trends between faces are barely tested. No measured case had a halogen, a precursor or a large ligand, or was on Mo or a compound.", "In all 26 whole reactions that were checked against tabulated enthalpies (of metal halides, carbonyls and RuO₄), all four methods put the way from the gaseous precursor to the film too far uphill, by a mean 1.6 to 1.9 eV a molecule (47% to 57% of the mean size). Their spread doesn't show this error, and how it's shared among the steps is unknown.", "That check is of clean faces. Among spectators only two values were checked, water's binding among O on Ru and CO's barrier to burning among O on Rh (with 0.44 of a layer, against the measured 0.5), and the mean absolute error was 0.18 eV (20% of the mean size) in rev-vdW-DF2, 0.33 (37%) in r²SCAN+rVV10, 0.18 (21%) in optB88-vdW and 0.27 (30%) in RPBE. These are too few for a pass.", "A lower arrangement may exist. A fragment that is no step's reactant has seldom had such a start.", "Of 161 random states and tops on covered faces, a search twice as long from another seed found one lower by over 0.1 eV for 29 (18%), by 1.12 eV at most, and only a higher one for 25. It found one for 1 of the 2 that had none.", "In 14 random cases with no spin in the narrower cells, VASP's r²SCAN+rVV10 gave the saddles' heights over their two ends within 0.008 eV of this program's on average (1.0% of their mean size), and 0.04 eV at worst."], "search": "The learned potential PET-MAD relaxed 112 starts, and then 96 changes to the lowest. Another learned potential relaxed the lowest again, with more starts. DFT relaxed 5 of the proposed structures.", "reaction": "Ta(solid) + 6 CH4(g) + 2 NH3(g) → Ta((CH3)3CN)(N(CH3)2)* + 7.5 H2(g)", "its_energy_eV": {"covered": {"rev-vdW-DF2": 3.6, "r²SCAN+rVV10": 4.1, "optB88-vdW": 3.26, "RPBE": 6.17, "range": "2.91 eV, 68% of their mean size (0.84 eV without RPBE)", "signs": "agree"}, "clean": {"rev-vdW-DF2": 2.96, "r²SCAN+rVV10": 3.5, "optB88-vdW": 2.69, "RPBE": 5.39}}, "rise_from_the_clean_face_eV": {"rev-vdW-DF2": 0.64, "r²SCAN+rVV10": 0.61, "optB88-vdW": 0.57, "RPBE": 0.78, "range": "0.21 eV, 32% of their mean size (0.07 eV without RPBE)", "signs": "agree"}, "in_rev-vdW-DF2": {"bonded": "Ta to 6 Al; N to 2 Al", "bonded_on_the_clean_face": "Ta to 4 Al and 1 Ta; N to 1 Al (×2)", "bonds_to_the_slab_Å": {"Ta1–Al(l)": [2.67, 2.73, 2.74, 2.75, 2.87, 3.09], "N15–Al(l)": [1.95, 1.97]}, "own_bonds_Å": {"C2–C6": 1.54, "C6–C7": 1.53, "C6–C11": 1.53, "Ta1–N15": 2.15, "C6–N15": 1.52, "Ta1–N20": 2.0, "C16–N20": 1.46, "N20–C21": 1.46}, "bader_charge_e": -1.65, "bader_charges_e": {"Ta1": 0.35, "C2": 0.01, "C6": 0.32, "C7": -0.0, "C11": 0.01, "N15": -1.79, "C16": 0.33, "N20": -1.14, "C21": 0.32}, "work_function_eV": {"the_layer_alone": 4.35, "with_it": 3.56}, "wavenumbers_cm-1": "46 63 70 73 84 87 115 121 133 167 197 207 221 229 235 241 282 296 298 337 370 381 480 526 528 556 757 865 896 901 925 926 1010 1013 1028 1052 1107 1118 1148 1206 1211 1225 1339 1342 1370 1379 1403 1415 1417 1418 1421 1427 1430 1442 1444 1444 1453 2865 2874 2911 2913 2920 2926 2931 2980 2985 2990 2995 3000 3003 3006 3020", "structure_Å": "Ta1 0.00 0.00 3.99; C2 -1.68 1.87 6.28; H3 -2.64 1.79 5.75; H4 -1.86 2.33 7.26; H5 -1.28 0.86 6.45; C6 -0.69 2.72 5.46; C7 -1.26 4.13 5.32; H8 -1.42 4.59 6.31; H9 -2.23 4.12 4.80; H10 -0.57 4.78 4.75; C11 0.66 2.80 6.18; H12 1.10 1.80 6.32; H13 0.54 3.26 7.18; H14 1.37 3.41 5.61; N15 -0.49 2.09 4.10; C16 1.94 -0.82 6.31; H17 2.38 -1.83 6.25; H18 1.90 -0.52 7.37; H19 2.60 -0.12 5.78; N20 0.60 -0.80 5.72; C21 -0.30 -1.68 6.47; H22 -0.38 -1.35 7.52; H23 0.07 -2.72 6.46; H24 -1.31 -1.67 6.03; Al(l) -1.79 -1.75 2.85; Al(l) 2.33 0.13 2.70; Al(l) -0.30 0.17 1.27; Al(l) 0.98 2.43 2.82; Al(l) -1.93 2.08 2.78; Al(l) 1.01 -2.20 2.73"}, "doubts": ["Some of these results are doubtful; see the notes after them."], "notes_on_the_results": {"doubts": ["Ta((CH3)3CN)(N(CH3)2)* moves an atom of the slab or the layer by 1.01 Å, so it doesn't simply lie on the face as that was cut."]}, "run_times": ["a search for a fragment's layers with the learned potential PET-MAD (114 atoms): 2,377 s on 16 vCPUs (AMD EPYC).", "anneals by molecular dynamics, and relaxations with a learned potential, and not DFT (108 atoms): 143 s on one shared H100.", "relaxations with a learned potential, and not DFT, 2 runs (108 to 132 atoms): 1 to 38 s each on one shared H100.", "rev-vdW-DF2 relaxation of a slab in our DFT code, 7 runs (108 to 132 atoms): 69 to 916 s each on 16 vCPUs (AMD EPYC, Intel Xeon).", "rev-vdW-DF2 single point on a slab in our DFT code, with a search for lower electronic states, 4 runs (108 to 132 atoms): 59 to 708 s each on 16 vCPUs (AMD EPYC, Intel Xeon).", "a search for a fragment's poses with the learned potential PET-MAD (132 atoms): 1,814 s on 16 vCPUs (Intel Xeon).", "r²SCAN+rVV10 single point on a slab in our DFT code, with a search for lower electronic states, 2 runs (108 to 132 atoms): 293 to 368 s each on 16 vCPUs (Intel Xeon).", "optB88-vdW single point on a slab in our DFT code, with a search for lower electronic states, 2 runs (108 to 132 atoms): 53 to 225 s each on 16 vCPUs (AMD EPYC, Intel Xeon).", "RPBE single point on a slab in our DFT code, with a search for lower electronic states, 2 runs (108 to 132 atoms): 61 to 117 s each on 16 vCPUs (Intel Xeon).", "rev-vdW-DF2 force constants of an adsorbate by finite differences in our DFT code, 4 runs (132 atoms): 678 to 1,598 s each on 16 vCPUs (AMD EPYC, Intel Xeon)."]}